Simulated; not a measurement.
{"formula": "SrAgAlF6", "space_group": "P-31c", "property": "electric field gradients and quadrupole couplings", "method": {"name": "r²SCAN", "program": "dft", "known_error": "In our tests on 74 crystals, 83 quadrupole couplings of various elements lay typically 10% from the measured ones, and within 25% four times in five, though small ones can be far off."}, "notes": ["The gradients are for atoms at rest. Vzz is the tensor's principal value of largest size. A coupling is the size of eQVzz/h, for the isotope's tabulated quadrupole moment Q (Stone, IAEA, INDC(NDS)-0833, 2021).", "The remaining notes are on the crystal's structure and ground state.", "r²SCAN puts Cu's and Ag's filled d levels too high, so such a compound's gap is typically 1 to 2 eV too narrow, and can close."], "values": {"sites": {"Ag": {"Vzz_1e21_V_per_m2": 6.84, "asymmetry": 0.0}, "Sr": {"Vzz_1e21_V_per_m2": 7.92, "asymmetry": 0.0, "isotope": "87Sr", "quadrupole_coupling_size_MHz": 58.4, "highest_NQR_line_MHz": 9.74}, "Al": {"Vzz_1e21_V_per_m2": 0.44, "asymmetry": 0.0, "Vzz_axis": "along c", "isotope": "27Al", "quadrupole_coupling_size_MHz": 1.55, "highest_NQR_line_MHz": 0.465}, "F": {"Vzz_1e21_V_per_m2": 6.45, "asymmetry": 0.48}}}, "structure": {"cell": {"a": 5.911, "c": 8.218}, "sites": [["Ag", "2b", 0, 0, 0], ["Sr", "2c", "1/3", "2/3", 0.25], ["Al", "2d", "2/3", "1/3", 0.25], ["F", "12i", 0.0797, 0.4113, 0.6274]], "relaxed_in": "r²SCAN", "starting_structure": "a calculated one from the Alexandria database"}, "ground_state": {"method": "r²SCAN", "program": "dft", "energy_above_hull_meV_per_atom": 71, "magnetic_order": "none"}, "notes_on_the_results": {"notes": ["By Löwdin's projections, Al's p orbital along the axis of Vzz holds 0.37 electrons, and the two across it 0.38 each on average. These counts move charge from anions to cations, so they compare only between sites with like neighbours, and to about 0.03 electron. In our tests an imbalance of under 0.2 electron followed the gradient poorly."]}, "run_times": {"this_property": ["r²SCAN single point with electric field gradients (18 atoms, 245 k-points): 14 s on 4 vCPUs (Intel Xeon).", "r²SCAN single point (18 atoms, 245 k-points): 21 s on 4 vCPUs (Intel Xeon).", "Together these used 2.3 vCPU-minutes."]}}